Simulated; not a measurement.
{"formula": "TiSi", "space_group": "Pnma", "property": "cell", "units": {"volume": "Å³ per atom", "a": "Å", "b": "Å", "c": "Å"}, "notes": ["A calculated cell leaves out zero-point and thermal expansion, unless its method names them.", "The starting structure is a calculated one from the Materials Project, with 8 atoms in the primitive cell.", "A method without structure_from relaxed the crystal itself. Its time sums all of its runs on this crystal, with any search of magnetic orders. A method with structure_from starts from that ground state, whose runs its time leaves out, and so does one with relaxed_again_from, which then relaxes the crystal by its own method. Runs on elements and free atoms, which many crystals share, are mostly left out too. Machines differ, so like runs' times can differ severalfold. K-points are counted before symmetry."], "calculated": {"learned potentials": [{"method": "MACE-MPA-0 (a learned potential that was trained on PBE), at its own relaxed structure and not DFT's", "program": "UPET 0.3.1; MACE 0.3.16; ASE 3.30", "calculation": "a look by learned potentials", "values": {"volume": 14.72}, "vCPU_hours": 0.3, "longest_run": "The learned potentials MACE-MPA-0, PET-MAD, PET-OMat and PET-OMATPES, relaxation in each (36 atoms): 43 s on 4 vCPUs (AMD EPYC)", "time_is_shared_with": ["PET-MAD", "PET-OMATPES", "PET-OMat"]}, {"method": "PET-MAD (a learned potential that was trained on r²SCAN), at its own relaxed structure and not DFT's", "program": "UPET 0.3.1; MACE 0.3.16; ASE 3.30", "calculation": "a look by learned potentials", "values": {"volume": 14.82}, "vCPU_hours": 0.3, "longest_run": "The learned potentials MACE-MPA-0, PET-MAD, PET-OMat and PET-OMATPES, relaxation in each (36 atoms): 43 s on 4 vCPUs (AMD EPYC)", "time_is_shared_with": ["PET-OMATPES", "PET-OMat", "MACE-MPA-0"]}, {"method": "PET-OMat (a learned potential that was trained on PBE), at its own relaxed structure and not DFT's", "program": "UPET 0.3.1; MACE 0.3.16; ASE 3.30", "calculation": "a look by learned potentials", "values": {"volume": 14.95}, "vCPU_hours": 0.3, "longest_run": "The learned potentials MACE-MPA-0, PET-MAD, PET-OMat and PET-OMATPES, relaxation in each (36 atoms): 43 s on 4 vCPUs (AMD EPYC)", "time_is_shared_with": ["PET-MAD", "PET-OMATPES", "MACE-MPA-0"]}, {"method": "PET-OMATPES (a learned potential that was trained on r²SCAN), at its own relaxed structure and not DFT's", "program": "UPET 0.3.1; MACE 0.3.16; ASE 3.30", "calculation": "a look by learned potentials", "values": {"volume": 14.76}, "vCPU_hours": 0.3, "longest_run": "The learned potentials MACE-MPA-0, PET-MAD, PET-OMat and PET-OMATPES, relaxation in each (36 atoms): 43 s on 4 vCPUs (AMD EPYC)", "time_is_shared_with": ["PET-MAD", "PET-OMat", "MACE-MPA-0"]}], "the local density approximation": [{"method": "LDA", "program": "our DFT code", "values": {"volume": 14.15, "a": 6.401, "b": 3.59, "c": 4.925}, "vCPU_hours": 0.19, "longest_run": "Our DFT code, LDA single point with band energies (8 atoms, 384 k-points, bands at 1,041 k-points): 18 s on 16 vCPUs (Intel Xeon)"}], "GGAs": [{"method": "AM05", "program": "VASP 6.6.1", "values": {"volume": 14.45, "a": 6.439, "b": 3.617, "c": 4.962}}, {"method": "BLYP", "program": "our DFT code", "values": {"volume": 15.52, "a": 6.68, "b": 3.669, "c": 5.065}, "vCPU_hours": 0.16, "longest_run": "Our DFT code, BLYP relaxation (8 atoms, 320 k-points, 6 steps): 19 s on 4 vCPUs (Intel Xeon)"}, {"method": "PBE", "program": "VASP 6.6.1", "values": {"volume": 14.92, "a": 6.536, "b": 3.645, "c": 5.01}}, {"method": "PBE", "program": "our DFT code", "values": {"volume": 14.92, "a": 6.534, "b": 3.648, "c": 5.008}, "vCPU_hours": 0.31, "longest_run": "Our DFT code, PBE relaxation (8 atoms, 756 k-points, 4 steps): 22 s on 16 vCPUs (Intel Xeon)"}, {"method": "PBEsol", "program": "our DFT code", "values": {"volume": 14.5, "a": 6.457, "b": 3.62, "c": 4.964}, "vCPU_hours": 0.39, "longest_run": "Our DFT code, PBEsol single point with band energies (8 atoms, 400 k-points, bands at 1,040 k-points): 47 s on 16 vCPUs (Intel Xeon)"}, {"method": "PBEsol", "program": "VASP 6.6.1", "values": {"volume": 14.51, "a": 6.458, "b": 3.619, "c": 4.967}}, {"method": "revPBE", "program": "our DFT code", "values": {"volume": 15.15, "a": 6.573, "b": 3.664, "c": 5.032}, "vCPU_hours": 0.23, "longest_run": "Our DFT code, revPBE single point with band energies (8 atoms, 360 k-points, bands at 310 k-points): 16 s on 4 vCPUs (Intel Xeon)"}, {"method": "RPBE", "program": "our DFT code", "values": {"volume": 15.23, "a": 6.586, "b": 3.67, "c": 5.041}, "vCPU_hours": 0.25, "longest_run": "Our DFT code, RPBE single point with band energies (8 atoms, 360 k-points, bands at 310 k-points): 21 s on 4 vCPUs (Intel Xeon)"}], "GGAs with dispersion forces": [{"method": "BEEF-vdW", "program": "VASP 6.6.1", "values": {"volume": 14.83, "a": 6.519, "b": 3.64, "c": 4.999}}, {"method": "optB86b-vdW", "program": "VASP 6.6.1", "values": {"volume": 14.76, "a": 6.508, "b": 3.636, "c": 4.989}}, {"method": "optB88-vdW", "program": "VASP 6.6.1", "values": {"volume": 14.96, "a": 6.562, "b": 3.642, "c": 5.008}}, {"method": "PBE+D3", "program": "our DFT code", "values": {"volume": 14.31, "a": 6.424, "b": 3.603, "c": 4.945}, "vCPU_hours": 0.34, "longest_run": "Our DFT code, PBE+D3 single point with band energies (8 atoms, 360 k-points, bands at 1,040 k-points): 40 s on 16 vCPUs (Intel Xeon)"}, {"method": "rev-vdW-DF2", "program": "VASP 6.6.1", "values": {"volume": 14.77, "a": 6.511, "b": 3.636, "c": 4.99}}, {"method": "revPBE+D3", "program": "our DFT code", "values": {"volume": 13.96, "a": 6.357, "b": 3.578, "c": 4.911}, "vCPU_hours": 0.22, "longest_run": "Our DFT code, revPBE+D3 single point with band energies (8 atoms, 384 k-points, bands at 338 k-points): 21 s on 4 vCPUs (Intel Xeon)"}, {"method": "rVV10", "program": "VASP 6.6.1", "values": {"volume": 14.98, "a": 6.553, "b": 3.65, "c": 5.011}}, {"method": "vdW-DF-cx", "program": "VASP 6.6.1", "values": {"volume": 14.64, "a": 6.487, "b": 3.625, "c": 4.98}}, {"method": "vdW-DF2", "program": "VASP 6.6.1", "values": {"volume": 15.6, "a": 6.686, "b": 3.682, "c": 5.07}}, {"method": "vdW-DF3-opt2", "program": "VASP 6.6.1", "values": {"volume": 14.71, "a": 6.502, "b": 3.632, "c": 4.984}}], "meta-GGAs": [{"method": "LAK", "program": "VASP 6.6.1", "values": {"volume": 14.96, "a": 6.552, "b": 3.639, "c": 5.02}}, {"method": "MS2", "program": "VASP 6.6.1", "values": {"volume": 14.68, "a": 6.504, "b": 3.621, "c": 4.987}}, {"method": "OFR2", "program": "VASP 6.6.1", "values": {"volume": 14.61, "a": 6.483, "b": 3.626, "c": 4.971}}, {"method": "revTPSS", "program": "VASP 6.6.1", "values": {"volume": 14.56, "a": 6.461, "b": 3.623, "c": 4.975}}, {"method": "r²SCAN", "program": "our DFT code", "values": {"volume": 14.74, "a": 6.508, "b": 3.631, "c": 4.99}, "vCPU_hours": 0.18, "longest_run": "Our DFT code, r²SCAN relaxation (8 atoms, 700 k-points, 4 steps): 27 s on 4 vCPUs (Intel Xeon 6975P-C)"}, {"method": "r²SCAN", "program": "VASP 6.6.1", "values": {"volume": 14.74, "a": 6.506, "b": 3.633, "c": 4.99}}, {"method": "r²SCAN", "program": "ABINIT 10.8.3", "values": {"volume": 14.8, "a": 6.52, "b": 3.633, "c": 4.997}}, {"method": "r²SCAN+D3", "program": "our DFT code", "values": {"volume": 14.46, "a": 6.457, "b": 3.612, "c": 4.962}, "vCPU_hours": 0.38, "longest_run": "Our DFT code, r²SCAN+D3 single point with band energies (8 atoms, 400 k-points, bands at 1,040 k-points): 34 s on 16 vCPUs (Intel Xeon)"}, {"method": "r²SCAN+D4", "program": "our DFT code", "values": {"volume": 14.62, "a": 6.486, "b": 3.623, "c": 4.977}, "vCPU_hours": 0.29, "longest_run": "Our DFT code, r²SCAN+D4 single point (8 atoms, 700 k-points): 21 s on 4 vCPUs (Intel Xeon)"}, {"method": "r²SCAN+rVV10", "program": "our DFT code", "values": {"volume": 14.66, "a": 6.492, "b": 3.626, "c": 4.982}, "vCPU_hours": 0.27, "longest_run": "Our DFT code, r²SCAN+rVV10 single point with band energies (8 atoms, 360 k-points, bands at 1,040 k-points): 21 s on 16 vCPUs (Intel Xeon)"}, {"method": "r²SCAN-L", "program": "VASP 6.6.1", "values": {"volume": 14.73, "a": 6.518, "b": 3.632, "c": 4.98}}, {"method": "SCAN", "program": "VASP 6.6.1", "values": {"volume": 14.67, "a": 6.506, "b": 3.614, "c": 4.993}}], "hybrid functionals": [{"method": "B3LYP", "program": "our DFT code", "values": {"volume": 14.98, "a": 6.569, "b": 3.643, "c": 5.008}, "vCPU_hours": 2.3, "longest_run": "Our DFT code, B3LYP relaxation (8 atoms, 108 k-points, 5 steps): 3.8 min on 16 vCPUs (AMD EPYC)"}, {"method": "HSE06", "program": "our DFT code", "values": {"volume": 14.55, "a": 6.465, "b": 3.623, "c": 4.97}, "vCPU_hours": 2.5, "longest_run": "Our DFT code, HSE06 single point (8 atoms, 108 k-points, spin-polarised): 3.3 min on 16 vCPUs (Intel Xeon)"}, {"method": "HSE06", "program": "VASP 6.6.1", "values": {"volume": 14.53, "a": 6.441, "b": 3.631, "c": 4.971}}, {"method": "HSE06+D3", "program": "our DFT code", "values": {"volume": 13.83, "a": 6.329, "b": 3.572, "c": 4.896}, "vCPU_hours": 1.9, "longest_run": "Our DFT code, HSE06+D3 relaxation (8 atoms, 108 k-points, 5 steps): 3.4 min on 16 vCPUs (AMD EPYC)"}, {"method": "HSEsol", "program": "our DFT code", "values": {"volume": 14.27, "a": 6.411, "b": 3.605, "c": 4.94}, "vCPU_hours": 1.9, "longest_run": "Our DFT code, HSEsol relaxation (8 atoms, 108 k-points, 5 steps): 2.2 min on 16 vCPUs (AMD EPYC)"}, {"method": "PBE0", "program": "our DFT code", "values": {"volume": 14.5, "a": 6.458, "b": 3.62, "c": 4.963}, "vCPU_hours": 2.0, "longest_run": "Our DFT code, PBE0 relaxation (8 atoms, 108 k-points, 4 steps): 2.4 min on 16 vCPUs (AMD EPYC)"}, {"method": "r²SCAN0", "program": "our DFT code", "values": {"volume": 14.42, "a": 6.438, "b": 3.614, "c": 4.957}, "vCPU_hours": 2.7, "longest_run": "Our DFT code, r²SCAN0 single point (8 atoms, 108 k-points, spin-polarised): 4.6 min on 16 vCPUs (Intel Xeon)"}, {"method": "r²SCANh", "program": "our DFT code", "values": {"volume": 14.6, "a": 6.479, "b": 3.626, "c": 4.971}, "vCPU_hours": 2.0, "longest_run": "Our DFT code, r²SCANh single point, with its SCF unconverged (8 atoms, 108 k-points, spin-polarised): 2.7 min on 16 vCPUs (Intel Xeon)"}]}}